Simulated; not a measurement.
{"formula": "Ni31Si12", "space_group": "P321", "property": "the elastic constants, and the bulk, shear and Young's moduli", "method": {"name": "small strains, starting from the crystal as relaxed in RPBE", "program": "our DFT code", "run_in": "RPBE", "as_run": ["Our DFT code strained the relaxed crystal, in RPBE."], "in_general": "The cell is strained slightly along each independent direction, its atoms are relaxed, and the elastic constants are read from the stresses, in the ground state's own method and magnetic order. The moduli are Hill's means for a dense polycrystal at 0 K. They say how a perfect crystal gives at first, and nothing of when it yields or breaks. Our DFT code, VASP or ABINIT gives the forces and stresses, and our own scripts fit the constants to them. Outside our DFT code they also relax the atoms, and they correct VASP's stress for its cutoff."}, "notes": ["Our DFT code strained the relaxed crystal, in RPBE."], "values": {"bulk_modulus_in_GPa": 185, "shear_modulus_in_GPa": 64, "Young's_modulus_in_GPa": 172}, "structure": {"cell": {"a": 6.724, "c": 12.406}, "sites": [["Ni", "1a", 0, 0, 0], ["Ni", "2c", 0, 0, 0.4031], ["Ni", "2d", "1/3", "2/3", 0.067], ["Ni", "2d", "1/3", "2/3", 0.5736], ["Ni", "6g", 0.0342, 0.3572, 0.1948], ["Ni", "6g", 0.037, 0.7022, 0.6982], ["Ni", "6g", 0.0636, 0.692, 0.904], ["Ni", "6g", 0.0817, 0.4147, 0.405], ["Si", "2c", 0, 0, 0.208], ["Si", "2d", "1/3", "2/3", 0.273], ["Si", "2d", "1/3", "2/3", 0.7751], ["Si", "3e", 0.3512, 0, 0], ["Si", "3f", 0.6815, 0, 0.5]], "relaxed_in": "RPBE", "starting_structure": "a measured one from the Crystallography Open Database"}, "notes_on_the_results": {"notes": ["Elastic constants in GPa (atoms relaxed under strains of about 2%, x along a and y in the plane of a and b): C₁₁ = 280, C₁₂ = 150, C₁₃ = 132, C₃₃ = 274, C₄₄ = 57.8, C₁₄ = −2.2.", "A polycrystal, by Hill's mean: bulk modulus 185 GPa, shear modulus 63.8 GPa, Young's modulus 172 GPa, Poisson's ratio 0.35."]}, "run_times": {"this_calculation": ["Our DFT code, RPBE relaxation in a fixed cell for the elastic constants, 4 runs (43 atoms, 500 k-points): from 26 min (4 steps) to 33 min (5 steps) on 16 vCPUs (AMD EPYC), summing to 2.0 h."]}}